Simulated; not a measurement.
{"formula": "La12Mn3Al4Se28", "space_group": "P1", "property": "magnetic ground state among collinear orders", "method": {"name": "r²SCAN+rVV10", "program": "dft", "known_error": "On insulators without a U in our tests, it told rightly whether a magnet has a net moment or is an antiferromagnet in 124 of 135, missed measured ordered moments by 0.4 μB on average, and gave an order to 9 of 22 that really have none. Its competing phases and elements may have used any of our builds. Put on one zero, their energies agreed within 0.13 meV per atom in nine of ten, but about one magnetic run in fifty ended in another state."}, "notes": ["The moments are spins alone, and a site's is that within a sphere whose radius is about 0.4 of its atom's shortest bond.", "A label such as Mn1 counts that element's sites, in the structure's order."], "caution": "Some of these results are doubtful; see the notes after them.", "structure": {"cell": {"a": 10.539, "b": 12.301, "c": 12.345, "alpha": 61.86, "beta": 64.58, "gamma": 64.63}, "sites": [["La", "1a", 0, 0, 0], ["La", "1a", -0.012, 0.5069, 0.4923], ["La", "1a", 0.0716, 0.6955, 0.7037], ["La", "1a", 0.0838, 0.205, 0.1893], ["La", "1a", 0.3643, 0.1885, 0.6728], ["La", "1a", 0.3701, 0.6712, 0.175], ["La", "1a", 0.4486, 0.3682, 0.8882], ["La", "1a", 0.4542, 0.8864, 0.3585], ["La", "1a", 0.594, 0.2471, 0.2359], ["La", "1a", 0.6, 0.7368, 0.7404], ["La", "1a", 0.8458, 0.1448, 0.6261], ["La", "1a", 0.856, 0.6292, 0.1391], ["Mn", "1a", 0.2218, 0.216, 0.4064], ["Mn", "1a", 0.2238, 0.6891, 0.9383], ["Mn", "1a", 0.2222, 0.9619, 0.6686], ["Al", "1a", 0.5603, 0.9349, 0.0134], ["Al", "1a", 0.5554, 0.4437, 0.5224], ["Al", "1a", 0.8887, 0.3562, 0.937], ["Al", "1a", 0.8932, 0.8577, 0.4333], ["Se", "1a", -0.0051, 0.8901, 0.8253], ["Se", "1a", 0.0761, 0.7117, 0.161], ["Se", "1a", 0.076, 0.1923, 0.6696], ["Se", "1a", 0.1303, 0.2138, 0.9308], ["Se", "1a", 0.1308, 0.7098, 0.4356], ["Se", "1a", 0.1258, 0.514, 0.9648], ["Se", "1a", 0.1309, 0.0268, 0.4571], ["Se", "1a", 0.3067, 0.3916, 0.3828], ["Se", "1a", 0.323, 0.9089, 0.8569], ["Se", "1a", 0.3188, 0.9367, 0.1571], ["Se", "1a", 0.3196, 0.4467, 0.6703], ["Se", "1a", 0.3553, 0.7397, 0.6611], ["Se", "1a", 0.3793, 0.1971, 0.1771], ["Se", "1a", 0.4471, 0.0449, 0.4929], ["Se", "1a", 0.471, 0.5379, 0.9866], ["Se", "1a", 0.558, 0.1233, 0.8317], ["Se", "1a", 0.5563, 0.6249, 0.3341], ["Se", "1a", 0.6413, 0.2546, 0.4707], ["Se", "1a", 0.658, 0.7419, 0.9699], ["Se", "1a", 0.6979, 0.4191, 0.6432], ["Se", "1a", 0.7122, 0.9083, 0.1272], ["Se", "1a", 0.7439, 0.2354, 0.9655], ["Se", "1a", 0.7383, 0.7463, 0.4591], ["Se", "1a", 0.7985, 0.4045, 0.1273], ["Se", "1a", 0.7996, 0.9056, 0.6241], ["Se", "1a", 0.8885, 0.0461, 0.2518], ["Se", "1a", 0.8923, 0.536, 0.7473], ["Se", "1a", 0.9806, 0.3651, 0.3539]], "relaxed_in": "r²SCAN+rVV10", "starting_structure": "a calculated one from the Materials Project"}, "values": {"magnetic_order": "ferrimagnetic", "kind_of_order_is_decided_in_this_method": false, "net_moment_μB_per_formula_unit": 3.0, "magnetisation_T": 0.029, "site_moments_μB": {"Mn1": 3.85, "Mn2": -4.3, "Mn3": 3.8, "Se1": -0.05, "Se7": -0.04, "Se8": -0.04, "Se12": -0.08, "Se13": 0.03, "Se14": -0.05}, "list_of_orders": [{"order": "spins opposed in none of the Mn1–Mn3 pairs at 3.27 Å, all of the Mn2–Mn3 pairs at 3.45 Å, none of the Mn1–Mn2 pairs at 5.95 Å, none at 10.52 Å and none of the Mn1–Mn1 pairs at 10.54 Å", "energy_meV_per_magnetic_atom": -13.0}, {"order": "spins opposed in none of the Mn1–Mn3 pairs at 3.27 Å, all of the Mn2–Mn3 pairs at 3.45 Å, all of the Mn1–Mn2 pairs at 5.95 Å, none at 10.52 Å and all of the Mn1–Mn1 pairs at 10.54 Å", "energy_meV_per_magnetic_atom": -12.5}, {"order": "spins opposed in none of the Mn1–Mn3 pairs at 3.27 Å, all of the Mn2–Mn3 pairs at 3.45 Å, none of the Mn1–Mn2 pairs at 5.95 Å, all at 10.52 Å and all of the Mn1–Mn1 pairs at 10.54 Å", "energy_meV_per_magnetic_atom": -12.5}, {"order": "the ground state's order (spins opposed in none of the Mn1–Mn3 pairs at 3.27 Å, all of the Mn2–Mn3 pairs at 3.45 Å, all of the Mn1–Mn2 pairs at 5.95 Å, all at 10.52 Å and none of the Mn1–Mn1 pairs at 10.54 Å)", "energy_meV_per_magnetic_atom": -12.2}, {"order": "spins opposed in all of the Mn1–Mn3 pairs at 3.27 Å, all of the Mn2–Mn3 pairs at 3.45 Å, none of the Mn1–Mn2 pairs at 5.95 Å, none at 10.52 Å and all of the Mn1–Mn1 pairs at 10.54 Å", "energy_meV_per_magnetic_atom": -2.2}, {"order": "parallel spins", "energy_meV_per_magnetic_atom": 0}]}, "ground_state": {"method": "r²SCAN+rVV10", "program": "dft", "energy_above_hull_meV_per_atom": 12}, "notes_on_the_results": {"notes": ["By their coarse meshes of k-points, the list's energies can be several meV off.", "The magnetic order is undecided, since the lowest states are too close to rank with confidence. One of them has opposed spins and no net moment, and the values are for another. Spins are parallel out to 3.27 Å, and opposed in all of the Mn2–Mn3 pairs at 3.44 Å.", "No state is clearly lower than this one, of those found from 32 collinear starts. The list's distances and energies, per Mn, are from rougher runs with fewer k-points, on the structure relaxed from parallel spins. With the two compared states relaxed and with the full k-points, this state lies 13.1 meV per Mn below parallel spins. The list leaves out further states, from −12.4 up.", "Calculated moments can open a gap as narrow as this crystal's in one that is really a metal, as r²SCAN's do in TaSe₂, though a real gap may also be wider."]}}